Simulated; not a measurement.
{"formula": "Li2PbO3", "space_group": "C2/c", "property": "phonon spectrum", "method": {"name": "harmonic phonons by finite displacements in r²SCAN", "program": "The DFT code for the forces and phonopy 4.13 for the interpolation, with our own scripts for the force constants and sums", "known_error": "In our tests of r²SCAN on insulators without moments, the highest optical frequency at Γ, without any longitudinal shift, was typically 1.3% from the measured one (91 crystals) and the entropy at 298 K 1.2% (62), with nine in ten within about 6 and 4%, but one soft polar mode was 30% too low."}, "notes": ["The force constants are from frozen waves at 6 distinct wavevectors, on a superlattice that is at least 10 Å across.", "The LO–TO splitting is from Born charges and ε∞ found by perturbation theory with r²SCAN.", "The optical frequencies at Γ are without the shift of the longitudinal modes.", "The sums over the modes are given whether or not the crystal survives to each temperature, and leave out anharmonicity and thermal expansion.", "An instability between the calculated wavevectors could be missed, as could a weak one to a uniform strain.", "The Debye temperature is that of a Debye spectrum with the same mean frequency, and can lie far from the usual one, which rests on the sound waves.", "The dispersion's lines are in the reciprocal axes of the conventional cell, and run from Γ up to the wave that doubles the primitive cell. A point with * is interpolated, which is least sure for the lowest branches, and can make a real mode imaginary. At ζ = 0 the longitudinal modes have their shift for that direction.", "Wavevectors q are in the reciprocal axes of the conventional cell. After ≡ comes the shortest equivalent one.", "The vibrations are calculated without spin–orbit coupling, which can shift them with such heavy atoms.", "The remaining notes are on the crystal's structure and ground state.", "The gap in r²SCAN is typically 20 to 30% too narrow, by our tests."], "caution": "The crystal's structure or ground state is in some doubt; see the notes after the results.", "structure": {"cell": {"a": 5.398, "b": 9.28, "c": 5.464, "beta": 110.57}, "sites": [["Li", "4e", 0, 0.2425, 0.25], ["Li", "4e", 0, 0.9194, 0.25], ["Pb", "4e", 0, 0.5895, 0.25], ["O", "4c", 0.25, 0.25, 0], ["O", "8f", 0.2427, 0.4205, 0.5098]], "relaxed_in": "r²SCAN", "starting_structure": "a calculated one from the Materials Project"}, "values": {"has_imaginary_modes": false, "highest_frequency_cm-1": 681, "optical_frequencies_at_gamma_cm-1": [80, 110, 126, 148, 151, 152, 158, 191, 201, 215, 221, 227, 232, 271, 277, 298, 312, 318, 328, 338, 356, 358, 365, 386, 414, 435, 445, 448, 458, 497, 516, 533, 629], "highest_longitudinal_frequency_at_gamma_cm-1": 681, "frequencies_at_zone_boundary_cm-1": {"q = (1/2, 1/2, 1/2)": [36, 71, 92, 115, 121, 130, 143, 145, 148, 177, 183, 192, 204, 225, 230, 245, 254, 265, 276, 317, 322, 324, 340, 363, 373, 374, 382, 410, 445, 452, 485, 492, 505, 545, 563, 647], "q = (1, 0, 0) ≡ (0, 1, 0)": [42, 70, 95, 106, 121, 129, 135, 145, 151, 169, 185, 199, 207, 212, 232, 243, 282, 296, 296, 308, 309, 328, 332, 354, 358, 379, 386, 413, 430, 463, 478, 491, 516, 540, 547, 680], "q = (0, 0, 1/2)": [49, 49, 106, 106, 129, 129, 138, 138, 158, 158, 199, 199, 224, 224, 267, 267, 280, 280, 287, 287, 340, 340, 351, 351, 370, 370, 383, 383, 429, 429, 481, 481, 509, 509, 635, 635], "q = (1/2, 1/2, 0)": [61, 76, 85, 101, 127, 139, 140, 157, 170, 175, 181, 183, 227, 232, 238, 259, 265, 274, 288, 297, 319, 320, 330, 346, 361, 380, 409, 417, 418, 460, 467, 500, 506, 517, 609, 657], "q = (1, 0, 1/2) ≡ (0, 1, 1/2)": [76, 76, 86, 86, 134, 134, 167, 167, 174, 174, 181, 181, 220, 220, 240, 240, 274, 274, 290, 290, 330, 330, 345, 345, 366, 366, 413, 413, 450, 450, 475, 475, 508, 508, 633, 633]}, "dispersion_cm-1": {"(ζ, 0, 0)": {"ζ = 0": [0, 0, 0, 80, 110, 126, 148, 152, 158, 158, 201, 215, 220, 221, 232, 271, 277, 294, 298, 312, 319, 328, 338, 356, 365, 386, 393, 414, 435, 448, 458, 476, 497, 516, 629, 644], "ζ = 1/2*": [61, 79, 84, 106, 113, 147, 147, 153, 160, 164, 175, 190, 223, 226, 248, 265, 269, 274, 285, 300, 302, 326, 336, 347, 364, 380, 401, 412, 421, 464, 470, 497, 510, 515, 612, 654], "ζ = 1": [42, 70, 95, 106, 121, 129, 135, 145, 151, 169, 185, 199, 207, 212, 232, 243, 282, 296, 296, 308, 309, 328, 332, 354, 358, 379, 386, 413, 430, 463, 478, 491, 516, 540, 547, 680]}, "(0, ζ, 0)": {"ζ = 0": [0, 0, 0, 80, 110, 126, 148, 151, 152, 179, 191, 201, 221, 227, 232, 255, 274, 298, 312, 318, 328, 333, 356, 358, 362, 365, 386, 414, 435, 445, 454, 497, 516, 533, 546, 681], "ζ = 1/2*": [34, 50, 82, 85, 105, 135, 143, 145, 163, 180, 181, 202, 216, 216, 231, 237, 285, 295, 300, 305, 331, 331, 340, 362, 362, 380, 397, 400, 409, 466, 467, 493, 516, 538, 546, 681], "ζ = 1": [42, 70, 95, 106, 121, 129, 135, 145, 151, 169, 185, 199, 207, 212, 232, 243, 282, 296, 296, 308, 309, 328, 332, 354, 358, 379, 386, 413, 430, 463, 478, 491, 516, 540, 547, 680]}, "(0, 0, ζ)": {"ζ = 0": [0, 0, 0, 80, 110, 126, 148, 152, 158, 169, 201, 215, 221, 227, 232, 271, 277, 285, 298, 312, 328, 338, 341, 356, 362, 386, 407, 414, 435, 448, 453, 458, 497, 516, 629, 639], "ζ = 1/4*": [37, 38, 84, 87, 118, 129, 141, 148, 154, 175, 185, 216, 217, 228, 244, 271, 276, 282, 297, 306, 322, 339, 347, 354, 372, 375, 391, 414, 417, 444, 467, 472, 500, 517, 631, 638], "ζ = 1/2": [49, 49, 106, 106, 129, 129, 138, 138, 158, 158, 199, 199, 224, 224, 267, 267, 280, 280, 287, 287, 340, 340, 351, 351, 370, 370, 383, 383, 429, 429, 481, 481, 509, 509, 635, 635]}}, "density_of_states": {"bin_width_cm-1": 40, "percent_of_modes": [1, 5, 7, 11, 9, 8, 8, 8, 10, 8, 5, 6, 7, 1, 1, 2, 2, 0]}, "mean_frequency_cm-1": 296, "mean_frequency_by_element_cm-1": {"Li": 288, "Pb": 139, "O": 353}, "debye_temperature_of_the_mean_frequency_K": 567, "widest_gap_cm-1": 0, "zero_point_energy_meV_per_atom": 55.0, "vibrational_free_energy_meV_per_atom": {"50 K": 55, "100 K": 53, "200 K": 42, "298 K": 23, "600 K": -75, "1000 K": -262}, "vibrational_entropy_J_per_K_mol_atoms": {"50 K": 1.7, "100 K": 5.9, "200 K": 15.1, "298 K": 22.6, "600 K": 38.3, "1000 K": 50.6}, "isochoric_heat_capacity_J_per_K_mol_atoms": {"50 K": 3.5, "100 K": 9.2, "200 K": 17.1, "298 K": 20.6, "600 K": 23.7, "1000 K": 24.5}, "isochoric_specific_heat_at_298_K_J_per_g_K": 0.46, "mean_on_site_force_constant_N_per_m": {"Li": 38, "Pb": 367, "O": 141}, "rms_displacement_along_one_axis_at_298_K_Å": {"Li": 0.169, "Pb": 0.073, "O": 0.104}, "rms_displacement_along_one_axis_at_0_K_Å": {"Li": 0.101, "Pb": 0.029, "O": 0.063}, "rms_displacement_by_axis_at_298_K_Å": {"Li": {"a": 0.176, "b": 0.135, "c": 0.212}, "Pb": {"a": 0.082, "b": 0.07, "c": 0.07}, "O": {"a": 0.108, "b": 0.099, "c": 0.109}}}, "ground_state": {"method": "r²SCAN", "program": "dft", "energy_above_hull_meV_per_atom": 0, "magnetic_order": "none"}, "notes_on_the_results": {"notes": ["The zone's boundary is listed only where a wave doubles the cell. The softest mode there has 63% of its kinetic energy on Pb, 20% on Li and 17% on O. Li moves furthest.", "The spectrum has no gap wider than 6 cm⁻¹.", "The remaining notes are on the crystal's structure and ground state.", "Learned potentials relaxed some other structures of this formula and put them higher, and DFT didn't calculate them, so one may still be lower."]}, "run_times": {"this_property": ["r²SCAN single point, 25 runs (12 atoms, 192 k-points): 13 to 21 s each on 4 vCPUs (AMD EPYC), summing to 7.8 min.", "r²SCAN single point, 69 runs (24 atoms, 96 k-points): 9 to 19 s each on 16 vCPUs, summing to 14 min.", "r²SCAN DFPT permittivity and Born charges with their ground state (12 atoms, 5×5×5 k-mesh, further k-points of its own for the field's response): 29 s on 16 vCPUs (AMD EPYC).", "phonopy, phonon spectrum and thermal properties from given force constants (12 atoms): 4 s on 4 vCPUs (AMD EPYC).", "phonopy, phonon density of states from given force constants (12 atoms): 3 s on 4 vCPUs (AMD EPYC).", "phonopy, phonon dispersion from given force constants (12 atoms): 2 s on 4 vCPUs (AMD EPYC).", "Together these used 4.4 vCPU-hours."]}}